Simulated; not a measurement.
{"formula": "TiMoN2", "space_group": "Pmmn", "property": "surface energy and work function", "of": {"face": "(0 1 1)", "termination": "Ti, with 2 N at 0.29 Å beneath it as cut"}, "method": {"name": "r²SCAN on a slab", "program": "dft", "known_error": "In our r²SCAN tests, work functions were 0.2 eV too low on average and up to 0.7 (37 faces of 16 crystals), and five elements' mean surface energies within 21% of measurement; compounds' are untested."}, "notes": ["The surface stress is rough: in our test on one face of a metal, it went from 0.8 to 1.9 N/m with the mesh and the thickness.", "The slab is bare and stoichiometric. A learned potential (PET-OMat) chose its cut and starting positions, from which r²SCAN relaxed it. A reconstruction may have been missed, and no other thickness was tried."], "structure": {"origin_choice": 2, "cell": {"a": 2.876, "b": 5.401, "c": 4.975}, "sites": [["Ti", "2a", 0.25, 0.25, 0.0799], ["Mo", "2b", 0.25, 0.75, 0.412], ["N", "4e", 0.25, 0.4997, 0.7498]], "relaxed_in": "r²SCAN", "starting_structure": "a calculated one from the Alexandria database", "slab": {"atoms": 24, "thickness_A": 11.0, "surface_cell": {"a": 2.88, "b": 7.34, "gamma": 90.0}}}, "values": {"surface_energy_J_per_m2": 2.51, "work_function_eV": 3.17, "tensile_surface_stress_averaged_over_directions_N_per_m": 4.2, "outer_atoms_move_out_from_slab_middle_A": {"Ti": -0.2}}, "ground_state": {"method": "r²SCAN", "program": "dft", "energy_above_hull_meV_per_atom": 51, "magnetic_order": "none"}, "notes_on_the_results": {"notes": ["The cut breaks 28.4 Ti–Mo (2.91 to 3.17 Å), 18.9 Ti–N (2.15 Å), 9.5 Mo–Mo (3.18 Å), 9.5 Mo–N (2.16 Å) and 9.5 Ti–Ti (3.16 Å) bonds per nm², for the two new faces together."]}, "run_times": {"this_property": ["The learned potential PET-OMat, first guess at the structure, which DFT may not use (8 atoms): 8 s on 4 vCPUs (Intel Xeon).", "The learned potential PET-OMat, screening and relaxations of candidate slabs, 3 runs (at most 112 atoms): from 41 s (1 face) to 1.8 min (13 faces) on 16 vCPUs (Intel Xeon), summing to 3.2 min.", "r²SCAN relaxation in a fixed cell (24 atoms, 91 k-points, cell with vacuum, 5 steps): 3 s on one H100 GPU.", "r²SCAN single point, 3 runs: from 23 s (8 atoms, 2,660 k-points) to 57 s (24 atoms, 190 k-points, cell with vacuum) on 4 vCPUs (Intel Xeon 6975P-C), summing to 1.8 min.", "r²SCAN relaxation in a fixed cell, 2 runs (24 atoms, cell with vacuum, 6 steps): 22 s (104 k-points) and 23 s (65 k-points) on 16 vCPUs (AMD EPYC).", "r²SCAN single point, 3 runs: from 9 s (8 atoms, 2,508 k-points) to 21 s (24 atoms, 152 k-points, cell with vacuum) on 16 vCPUs (AMD EPYC), summing to 50 s.", "Together these used 84 vCPU-minutes and 3 s of an H100.", "These runs were for 3 cuts of its faces together."]}}